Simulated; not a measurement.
{"formula": "Sr3SeF3", "space_group": "R-3", "property": "vacancy", "of": {"defect": "F vacancy", "charge": 0}, "method": {"name": "r²SCAN supercell, relaxed in a fixed cell", "program": "dft", "known_error": "In 25 pure metals the vacancy's energy was 0.3 eV from the measured one on average and up to 1.1 eV off, and five vacancies other than O's in compounds with a gap were 0.2 to 1.1 eV too low; no alloy or metallic compound was checked, and of magnetic compounds only two oxides, whose O vacancies were 0.3 and 0.9 eV too high."}, "notes": ["It is in a supercell of 70 atoms that repeats every 11.0 Å.", "In the compound the chemical potential of F is at most its element's, and wherever it is lower, the vacancy costs less by as much.", "Only the neutral defect was calculated, though in a crystal with a gap a charged one may cost less."], "structure": {"cell": {"a": 7.284, "c": 21.085}, "sites": [["Sr", "18f", 0.0004, 0.3274, 0.0881], ["Se", "6c", 0, 0, 0.3333], ["F", "18f", 0.002, 0.3322, 0.2057]], "relaxed_in": "r²SCAN", "starting_structure": "a calculated one from the Alexandria database"}, "values": {"formation_energy_with_its_atom_put_in_its_element_eV": 6.45, "the_same_with_no_atom_moved_eV": 6.52, "element_as": "F₂ molecules", "change_of_net_moment_muB": 1.0}, "ground_state": {"method": "r²SCAN", "program": "dft", "energy_above_hull_meV_per_atom": 78, "magnetic_order": "none"}, "notes_on_the_results": {"notes": ["Relaxing moves the nearest atoms: 4 Sr by 0.06 Å outwards on average; 3 F by 0.05 Å outwards.", "The crystal's gap in r²SCAN is 0.94 eV, and the vacancy leaves no level deep in it, and no free electrons or holes. Its filled levels lie in the valence band or near it, so any electrons that it frees lie that low, which doesn't rule out a deep donor.", "A learned potential (PET-OMat) gave DFT its first guess, and found no other low minimum by pushing the atoms around this vacancy.", "The remaining notes are on the crystal's structure and ground state.", "At its size, the gap in r²SCAN is typically 20 to 40% too narrow, by our tests, and can be under half the real one."]}, "run_times": {"this_property": ["The learned potential PET-OMat, relaxations of a supercell with a vacancy (69 atoms, 1 defect position): 28 s on 16 vCPUs (AMD EPYC).", "r²SCAN relaxation in a fixed cell, 3 runs (8 k-points): from 25 s (70 atoms, 4 steps) to 1.8 min (69 atoms, spin-polarised, 5 steps) on 16 vCPUs (AMD EPYC), summing to 2.9 min.", "r²SCAN single point, 5 runs: from 27 s (14 atoms, 180 k-points) to 8.2 min (69 atoms, 8 k-points, spin-polarised) on 16 vCPUs, summing to 20 min.", "r²SCAN single point (14 atoms, 40 k-points): 20 s on 4 vCPUs (Intel Xeon).", "Together these used 6.2 vCPU-hours.", "Its runs, timed or not, include those on the perfect crystal, but not any shared ones behind its element's energy."]}}